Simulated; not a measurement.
{"material": "amorphous Sr₀.₇Al₀.₃O₁.₁₅ on GaN", "family": "amorphous insulators on GaN and silicon carbide", "design": {"channel": "GaN", "host": "Sr", "guest": "Al", "share": 0.3, "nitrogen": 0}, "what": "one cell of amorphous Sr₀.₇Al₀.₃O₁.₁₅", "formula": "Al16Sr37O61", "method": "Quenched from the melt with the learned potential PET-MAD, which also gave the vibrations, and relaxed with its cell in r²SCAN (our DFT code). The gap with vibrations is from one snapshot, so its difference from the gap at rest is noisy. A gap is at Γ. It passes over one filled level for every 20 anions, and up to as many empty ones that are spread over fewer than ten atoms. Our DFT code is version 0.2.0, and VASP is version 6.6.1, in our patched build r10. PET-MAD gives forces in two ways, as the gradient of its energy and by a quicker direct prediction, which needn't agree with it. This cell was quenched with the gradient, and the glasses in the method's own check against measurements with the direct forces. The optical permittivity is from r²SCAN in VASP.", "check_against_measurements": {"summary": "Barriers for holes were compared with 18 photoemission values from three groups, mostly of simple oxides on GaN. A change of insulator within one group's values was 0.63 eV off, against 1.03 eV for predicting no change, but among the metal oxides alone it was hardly better than predicting no change. Barriers for electrons failed the same check (1.6 eV off, no better than no change), and oxynitrides, the interface's own dipole and the other properties are unchecked.", "properties": {"barrier for holes": {"bar": "missed, with an error in a change of 0.63 eV, where 0.5 was allowed and predicting no change gives 1.03", "least_change_taken_as_resolved": "0.65 eV"}}, "failed": {"barrier for electrons": "an error in a change of 1.63 eV, against a bar of 0.50 and 1.60 for predicting no change"}}, "known_limit": "Against 12 measured cases on GaN and SiC, ten of this method's conduction edges were within about 0.8 eV, as often high as low. MgO's was about 3 eV too low, and that of an oxide of Al and Ti 1.5 eV too high. So a change in the barrier for electrons between insulators was no better than predicting none.", "caveats": ["By our own rule, a cell is partly crystallised if its cations' strongest Bragg peak is over half a perfect crystal's. Glassy ones have 0.15 to 0.4 of it, and some lie between.", "The hybrid's gaps of these glasses can miss those of real films by about 2 eV either way. Silica's is 9.9 eV against a measured 8.9 (Afanas'ev and Stesmans, 2000), and MgO's barriers on GaN are 2.3 eV for holes and 0.1 for electrons, against a measured 1.2 and 2.8 (Supardan and colleagues, 2019)."], "quench_ps": 14.1, "partly_crystallised": false, "density_g_cm3": 3.966, "optical_permittivity_zz": 2.967, "gap_ev": {"r2scan": 3.313, "hse06": 4.292, "dielectric_dependent_pbe0": 5.788, "dielectric_dependent_pbe0_with_vibrations": 5.407}, "cations": {"Al": {"anions_around": 4.0, "median_bond_angstrom": 1.767}, "Sr": {"anions_around": 5.622, "median_bond_angstrom": 2.539}}, "largest_force_left_ev_angstrom": 0.025, "structure_from_learned_potential": {"lattice_angstrom": [[12.502, 0.0, 0.0], [0.0, 12.502, 0.0], [0.0, 0.0, 12.502]], "sites_fractional": [["Al", 0.8013, 0.4342, 0.87], ["O", 0.384, 0.8441, 0.7287], ["O", 0.6131, 0.7524, 0.4117], ["Sr", 0.2692, 0.507, 0.6887], ["O", 0.4493, 0.9227, 0.5197], ["O", 0.9677, 0.7864, 0.1169], ["Al", 0.3142, 0.3533, 0.1036], ["Al", 0.1297, 0.8108, 0.4317], ["O", 0.4785, 0.047, 0.7183], ["Sr", 0.6509, 0.8119, 0.866], ["O", 0.0711, 0.1889, 0.7933], ["O", 0.228, 0.0345, 0.2573], ["Sr", 0.8393, 0.6267, 0.1048], ["Sr", 0.7373, 0.755, 0.5888], ["Sr", 0.278, 0.593, 0.9949], ["O", 0.6366, 0.9453, 0.0074], ["O", 0.4095, 0.567, 0.352], ["Sr", 0.9361, 0.6467, 0.3795], ["Sr", 0.825, 0.2408, 0.6518], ["O", 0.5156, 0.6656, 0.8465], ["Sr", 0.1957, 0.522, 0.3246], ["Al", 0.8034, 0.5091, 0.6069], ["O", 0.3951, 0.3611, 0.9868], ["O", 0.3527, 0.2496, 0.1894], ["Al", 0.331, 0.3532, 0.862], ["Sr", 0.307, 0.8064, 0.229], ["O", 0.5502, 0.4773, 0.1928], ["O", 0.4327, 0.6676, 0.1311], ["O", 0.7757, 0.1146, 0.0781], ["O", 0.8583, 0.3953, 0.5478], ["O", 0.0489, 0.8708, 0.7673], ["O", 0.026, 0.5722, 0.1966], ["Sr", 0.1503, 0.1708, 0.9716], ["O", 0.182, 0.332, 0.6573], ["Sr", 0.3203, 0.0121, 0.8157], ["Sr", 0.5712, 0.5662, 0.008], ["O", 0.0788, 0.9418, 0.4429], ["O", 0.4641, 0.1765, 0.453], ["O", 0.429, 0.3822, 0.7627], ["Sr", 0.5734, 0.8146, 0.1387], ["Al", 0.4323, 0.5527, 0.2129], ["O", 0.9867, 0.2013, 0.0643], ["Sr", 0.1605, 0.2123, 0.243], ["O", 0.4146, 0.6312, 0.6494], ["O", 0.925, 0.0845, 0.2513], ["O", 0.624, 0.2327, 0.6111], ["Sr", 0.4254, 0.2118, 0.6414], ["Al", 0.9137, 0.9142, 0.7967], ["O", 0.0958, 0.757, 0.3024], ["O", 0.0689, 0.5204, 0.4717], ["Al", 0.4804, 0.9197, 0.6542], ["Sr", 0.5682, 0.5189, 0.7165], ["Sr", 0.8189, 0.9157, 0.0916], ["Sr", 0.6259, 0.5383, 0.3743], ["O", 0.0806, 0.7283, 0.5324], ["Al", 0.4063, 0.708, 0.7694], ["O", 0.2932, 0.218, 0.8272], ["O", 0.9469, 0.1714, 0.511], ["Sr", 0.8623, 0.0052, 0.4152], ["Sr", 0.0695, 0.3308, 0.5051], ["Al", 0.7332, 0.7733, 0.3408], ["O", 0.9036, 0.5043, 0.945], ["Sr", 0.4342, 0.7263, 0.481], ["O", 0.2321, 0.1002, 0.6447], ["O", 0.4512, 0.9261, 0.2355], ["Sr", 0.8851, 0.1424, 0.8977], ["O", 0.8732, 0.0285, 0.7201], ["O", 0.9283, 0.9523, 0.9324], ["O", 0.8954, 0.6171, 0.5909], ["O", 0.2802, 0.6809, 0.8258], ["O", 0.2248, 0.4422, 0.8665], ["O", 0.7821, 0.5124, 0.7498], ["O", 0.1762, 0.3305, 0.0827], ["O", 0.7688, 0.6464, 0.2856], ["O", 0.5544, 0.1655, 0.0546], ["Sr", 0.6378, 0.3027, 0.1704], ["Sr", 0.6725, 0.0509, 0.7015], ["O", 0.8664, 0.3204, 0.8221], ["Sr", 0.1873, 0.7744, 0.6874], ["Sr", 0.4038, 0.332, 0.3505], ["Sr", 0.3859, 0.0685, 0.1289], ["O", 0.6862, 0.1298, 0.8729], ["O", 0.8238, 0.8074, 0.775], ["Sr", 0.8215, 0.2745, 0.3914], ["Sr", 0.0636, 0.9534, 0.2449], ["O", 0.0836, 0.5798, 0.7063], ["O", 0.6992, 0.1129, 0.4373], ["O", 0.6242, 0.3212, 0.3787], ["O", 0.2685, 0.8121, 0.4277], ["O", 0.6976, 0.7084, 0.0236], ["O", 0.3192, 0.4792, 0.1684], ["Sr", 0.0478, 0.398, 0.8019], ["Al", 0.8805, 0.1738, 0.1523], ["Sr", 0.2964, 0.0138, 0.4439], ["O", 0.6085, 0.869, 0.6773], ["O", 0.8406, 0.3022, 0.2016], ["Sr", 0.1022, 0.8654, 0.9657], ["O", 0.716, 0.8826, 0.2557], ["Al", 0.0358, 0.6029, 0.578], ["O", 0.6803, 0.5576, 0.5608], ["Al", 0.0683, 0.7046, 0.1708], ["Al", 0.1907, 0.21, 0.7237], ["Sr", 0.9201, 0.6497, 0.7995], ["Al", 0.6018, 0.2118, 0.4705], ["O", 0.8347, 0.81, 0.432], ["O", 0.181, 0.7282, 0.0928], ["O", 0.6757, 0.4213, 0.932], ["O", 0.2069, 0.3385, 0.3721], ["Al", 0.6562, 0.0835, 0.0038], ["Sr", 0.56, 0.2748, 0.8919], ["O", 0.2387, 0.0015, 0.9881], ["Sr", 0.9917, 0.3978, 0.0961], ["Sr", 0.0422, 0.039, 0.6192], ["Sr", 0.5718, 0.9662, 0.3769]]}, "structure_after_r2scan": {"lattice_angstrom": [[12.611, -0.016, 0.008], [-0.016, 12.268, -0.299], [0.008, -0.299, 12.592]], "sites_fractional": [["Al", 0.8026, 0.4341, 0.8609], ["O", 0.3909, 0.8385, 0.7287], ["O", 0.612, 0.7568, 0.41], ["Sr", 0.2746, 0.5008, 0.6931], ["O", 0.4451, 0.9275, 0.5258], ["O", 0.9648, 0.7951, 0.1301], ["Al", 0.3134, 0.3518, 0.104], ["Al", 0.1394, 0.8044, 0.4336], ["O", 0.4814, 0.0542, 0.7234], ["Sr", 0.6492, 0.8176, 0.8689], ["O", 0.0704, 0.1827, 0.7873], ["O", 0.2175, 0.0187, 0.2539], ["Sr", 0.8365, 0.6292, 0.1019], ["Sr", 0.739, 0.7548, 0.5928], ["Sr", 0.2781, 0.5931, 0.9956], ["O", 0.6239, 0.949, 0.0214], ["O", 0.4207, 0.559, 0.35], ["Sr", 0.9341, 0.6461, 0.3775], ["Sr", 0.8197, 0.2482, 0.6419], ["O", 0.5287, 0.6627, 0.8352], ["Sr", 0.1951, 0.5228, 0.3193], ["Al", 0.8124, 0.5108, 0.5987], ["O", 0.3894, 0.3574, 0.9862], ["O", 0.3515, 0.248, 0.1872], ["Al", 0.3249, 0.3505, 0.8636], ["Sr", 0.3005, 0.8221, 0.223], ["O", 0.5566, 0.484, 0.1818], ["O", 0.4318, 0.6719, 0.1328], ["O", 0.7702, 0.1216, 0.081], ["O", 0.8682, 0.3939, 0.5385], ["O", 0.0395, 0.8481, 0.7847], ["O", 0.0196, 0.5723, 0.1907], ["Sr", 0.1475, 0.1728, 0.9656], ["O", 0.186, 0.3212, 0.6527], ["Sr", 0.3227, 0.0114, 0.816], ["Sr", 0.5722, 0.5709, 0.9984], ["O", 0.0908, 0.938, 0.4525], ["O", 0.4711, 0.184, 0.4559], ["O", 0.4214, 0.3809, 0.7668], ["Sr", 0.5734, 0.8166, 0.1532], ["Al", 0.4368, 0.5549, 0.2098], ["O", 0.9865, 0.1928, 0.0648], ["Sr", 0.1654, 0.2056, 0.2356], ["O", 0.4216, 0.6182, 0.641], ["O", 0.9123, 0.0966, 0.2588], ["O", 0.6112, 0.2767, 0.6196], ["Sr", 0.4183, 0.2126, 0.6409], ["Al", 0.9073, 0.9042, 0.8021], ["O", 0.0941, 0.7519, 0.3063], ["O", 0.0664, 0.517, 0.4605], ["Al", 0.4814, 0.9217, 0.6575], ["Sr", 0.5768, 0.4962, 0.7018], ["Sr", 0.8094, 0.9175, 0.0974], ["Sr", 0.6286, 0.5425, 0.37], ["O", 0.0986, 0.7253, 0.5369], ["Al", 0.4175, 0.699, 0.7623], ["O", 0.2893, 0.2129, 0.8242], ["O", 0.947, 0.1657, 0.5134], ["Sr", 0.8473, 0.0094, 0.4191], ["Sr", 0.0733, 0.3272, 0.5014], ["Al", 0.7331, 0.7802, 0.3457], ["O", 0.9017, 0.5073, 0.9398], ["Sr", 0.4349, 0.724, 0.4801], ["O", 0.2314, 0.0851, 0.6434], ["O", 0.4511, 0.9378, 0.2433], ["Sr", 0.8789, 0.1398, 0.8972], ["O", 0.8713, 0.0158, 0.7232], ["O", 0.9145, 0.9486, 0.9375], ["O", 0.9034, 0.621, 0.5872], ["O", 0.2954, 0.6673, 0.8225], ["O", 0.2155, 0.4365, 0.8698], ["O", 0.7933, 0.5045, 0.739], ["O", 0.1759, 0.3294, 0.0873], ["O", 0.769, 0.6526, 0.2822], ["O", 0.5527, 0.1753, 0.0521], ["Sr", 0.6437, 0.3082, 0.1686], ["Sr", 0.6751, 0.0545, 0.6964], ["O", 0.8673, 0.3138, 0.8185], ["Sr", 0.189, 0.7677, 0.7025], ["Sr", 0.4043, 0.3347, 0.3504], ["Sr", 0.3951, 0.068, 0.1209], ["O", 0.6835, 0.1205, 0.8752], ["O", 0.8166, 0.7973, 0.7768], ["Sr", 0.8266, 0.2726, 0.3848], ["Sr", 0.0471, 0.9517, 0.2668], ["O", 0.0889, 0.5729, 0.6983], ["O", 0.7007, 0.1256, 0.4744], ["O", 0.6318, 0.3226, 0.3767], ["O", 0.2754, 0.8062, 0.4153], ["O", 0.6965, 0.7185, 0.0285], ["O", 0.3214, 0.4823, 0.1674], ["Sr", 0.046, 0.3937, 0.7911], ["Al", 0.8797, 0.178, 0.152], ["Sr", 0.2898, 0.0094, 0.4469], ["O", 0.6101, 0.8745, 0.6764], ["O", 0.8448, 0.3131, 0.1985], ["Sr", 0.0913, 0.875, 0.9796], ["O", 0.7181, 0.8969, 0.2717], ["Al", 0.0421, 0.6007, 0.5724], ["O", 0.6906, 0.5575, 0.5537], ["Al", 0.0643, 0.7058, 0.1721], ["Al", 0.1901, 0.2009, 0.7203], ["Sr", 0.9275, 0.6497, 0.7964], ["Al", 0.6028, 0.2322, 0.4817], ["O", 0.835, 0.8138, 0.4381], ["O", 0.1727, 0.729, 0.0901], ["O", 0.6742, 0.4239, 0.9135], ["O", 0.2109, 0.3358, 0.3702], ["Al", 0.6522, 0.0862, 0.0065], ["Sr", 0.555, 0.2712, 0.8863], ["O", 0.2401, 0.0059, 0.9852], ["Sr", 0.9929, 0.3989, 0.0877], ["Sr", 0.0356, 0.0337, 0.6215], ["Sr", 0.564, 0.9798, 0.3893]]}, "run_times": ["r²SCAN and HSE06 on the channel's crystal in our DFT code (4 atoms): 11 s on 16 vCPUs (Intel Xeon).", "melt and quench of the insulator on the channel with PET-MAD, 10 runs (291 atoms): 1,224 to 3,970 s each on 16 vCPUs (AMD EPYC).", "r²SCAN relaxation of the stack in our DFT code, 10 runs (381 atoms): 335 to 844 s each on 16 vCPUs (AMD EPYC, Intel Xeon).", "melt, quench and vibrations of the glass with PET-MAD, on its energy's gradient, 6 runs (114 atoms): 4,224 to 4,443 s each on 4 vCPUs (AMD EPYC).", "r²SCAN relaxation of the glass in our DFT code, 6 runs (114 atoms): 127 to 540 s each on 16 vCPUs (AMD EPYC, Intel Xeon).", "levels of the glass in our DFT code, once with HSE06 and twice with dielectric-dependent PBE0, 6 runs (114 atoms): 255 to 593 s each on 16 vCPUs (AMD EPYC, Intel Xeon)."]}